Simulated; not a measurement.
{"formula": "C4H3Cl2NS", "space_group": "P2_1/c", "property": "Bader charges", "method": {"name": "r²SCAN+rVV10, with Bader's analysis of the density", "program": "our DFT code", "known_error": "In our tests on over 100 crystals, our DFT code's and VASP's mean charges of an element differed by 0.01 e in the median, and by about 0.3 e at most, in perchlorates, where our DFT code's match a calculation with all the electrons."}, "notes": ["Sites are numbered by element in the order of the structure's list, and are given only where an element's atoms differ by 0.05 e or more.", "A Bader charge is not an oxidation state: in a salt it's usually smaller, and in an alloy it also counts how the atoms share the space.", "Our own script averages the atoms' charges, and gives any maximum of the density on a bond between two like atoms of a non-metal or metalloid to those atoms.", "The remaining notes are on the crystal's structure and ground state.", "In a crystal of molecules, the gap in r²SCAN+rVV10 was typically 35 to 45% narrower than by G₀W₀ in our tests."], "values": {"mean_charges_e": {"C": 0.26, "H": 0.12, "N": -1.26, "S": 0.33, "Cl": -0.24}, "charges_of_unlike_sites_e": {"C1": 0.11, "C2": -0.2, "C3": 0.51, "C4": 0.64, "Cl1": -0.3, "Cl2": -0.17}, "mean_basin_volumes_Å3": {"C": 9.2, "H": 5.6, "N": 16.6, "S": 24.1, "Cl": 29.6}}, "structure": {"cell": {"a": 4.104, "b": 16.857, "c": 8.937, "beta": 94}, "sites": [["C", "4e", -0.0212, 0.1336, 0.0192], ["C", "4e", 0.1897, 0.1481, 0.1565], ["C", "4e", 0.2965, 0.2194, 0.2143], ["C", "4e", 0.4856, 0.644, 0.1079], ["H", "4e", 0.106, 0.689, 0.5328], ["H", "4e", 0.229, 0.596, 0.4619], ["H", "4e", 0.2416, 0.2239, 0.6621], ["N", "4e", 0.5209, 0.717, 0.1517], ["S", "4e", 0.3276, 0.073, 0.2769], ["Cl", "4e", 0.1906, 0.0797, 0.8769], ["Cl", "4e", 0.2715, 0.6171, 0.9448]], "relaxed_in": "r²SCAN+rVV10", "starting_structure": "a measured one from the Crystallography Open Database"}, "ground_state": {"method": "r²SCAN+rVV10", "program": "our DFT code", "energy_above_hull_meV_per_atom": 292, "magnetic_order": "none"}, "notes_on_the_results": {"notes": ["The remaining notes are on the crystal's structure and ground state.", "Its volume ends 7% smaller than in the measured structure from which it began. The calculation leaves out thermal and zero-point expansion."]}, "run_times": {"this_property": ["Our DFT code, r²SCAN+rVV10 single point with Bader charges (44 atoms, 72 k-points): 27 s on 16 vCPUs (AMD EPYC)."]}}